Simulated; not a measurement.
{"formula": "Zr5Fe2Au", "space_group": "I4/mcm", "property": "Bader charges", "method": {"name": "r²SCAN, with Bader's analysis of the density", "program": "our DFT code", "known_error": "In our tests on over 100 crystals, our DFT code's and VASP's mean charges of an element differed by 0.01 e in the median, and by about 0.3 e at most, in perchlorates, where our DFT code's match a calculation with all the electrons."}, "notes": ["Sites are numbered by element in the order of the structure's list, and are given only where an element's atoms differ by 0.05 e or more.", "A Bader charge is not an oxidation state: in a salt it's usually smaller, and in an alloy it also counts how the atoms share the space.", "Our own script averages the atoms' charges, and gives any maximum of the density on a bond between two like atoms of a non-metal or metalloid to those atoms.", "Electrons between the atoms, as in an electride, count as an atom's unless the density has a maximum there.", "The values leave out spin–orbit coupling.", "The remaining notes are on the crystal's structure and ground state.", "r²SCAN puts the magnetic metals Cr, Fe and Co too low in energy beside many of their compounds, so one that has been made can seem unstable, most of all where that element is among its competing phases.", "r²SCAN can give a metal moments that are too large, or that the real one lacks, and can choose the wrong order."], "caution": "The crystal's structure or ground state is in some doubt; see the notes after the results.", "values": {"mean_charges_e": {"Zr": 1.12, "Fe": -1.72, "Au": -2.16}, "charges_of_unlike_sites_e": {"Zr1": 1.24, "Zr2": 1.09}, "mean_basin_volumes_Å3": {"Zr": 16.7, "Fe": 21.0, "Au": 28.9}}, "structure": {"cell": {"a": 7.321, "c": 11.538}, "sites": [["Zr", "4c", 0, 0, 0], ["Zr", "16l", 0.1555, 0.6555, 0.1422], ["Fe", "8h", 0.3669, 0.8669, 0], ["Au", "4a", 0, 0, 0.25]], "relaxed_in": "r²SCAN", "starting_structure": "a calculated one from the Alexandria database"}, "ground_state": {"method": "r²SCAN", "program": "our DFT code", "energy_above_hull_meV_per_atom": 104, "magnetic_order": "antiferromagnetic"}, "notes_on_the_results": {"notes": ["The remaining notes are on the crystal's structure and ground state.", "In its magnetic order, a distortion strains the crystal by up to 0.4% and shifts atoms by up to 0.02 Å, which is averaged out in the structure that is given."]}, "run_times": {"this_property": ["Our DFT code, r²SCAN single point with Bader charges (32 atoms, 216 k-points, spin-polarised): 5.3 min on 16 vCPUs (Intel Xeon)."]}}